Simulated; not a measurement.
{"formula": "InCrCl6", "space_group": "C2", "property": "refractive index and optical absorption", "method": {"name": "r²SCAN+U+rVV10 by independent particles, moved to HSE06's gap, without excitons, local fields, phonons or spin–orbit coupling", "program": "dft", "known_error": "We have no test on magnets, and in our tests on 54 other crystals with direct gaps over 1.2 eV, it missed the refractive index measured below the gap by 3% on average."}, "notes": ["In a magnet one shift for all transitions is crude, and those within an ion's own shell, which colour many such crystals, are missing. Local fields would lower the index and the absorption most for light polarised perpendicular to its layers. In our tests on four layered semiconductors, that index less the one within the layers was 0.2 to 0.6 too high, so a large birefringence may be half the real one, and a small one many times too small or of the wrong sign.", "Spin–orbit coupling, which is left out, may change the gap and this spectrum.", "The onsets share the error of HSE06's gap. In our tests on 44 magnetic insulators of 3d metals, HSE06 missed the measured gap, mostly an edge of absorption, by 0.7 eV on average, and was usually too wide.", "The remaining notes are on the crystal's structure and ground state.", "In our tests on five chlorides and bromides, the gap in r²SCAN with a U was up to 1.5 eV too narrow.", "r²SCAN+U+rVV10 can choose the wrong magnetic order, or give one to a crystal that really has none."], "values": {"refractive_index_at_long_wavelengths": 1.89, "electronic_permittivity": 3.57, "refractive_index_at_589_nm": 1.94, "refractive_index_at_589_nm_by_polarisation": {"perpendicular to the ab plane": 1.9, "at 14° from a": 1.95, "at 14° from b": 1.95}, "birefringence_at_long_wavelengths": 0.046, "birefringence_at_589_nm": 0.053, "abbe_number": 26, "onset_of_direct_absorption_at_1_per_μm_eV": 4.29, "onset_above_band_gap_eV": 0.09, "onset_of_direct_absorption_at_10_per_μm_eV": 4.46, "direct_absorption_at_589_nm_per_μm": 0, "efficiency_of_an_ideal_solar_cell_0.5_μm_thick_by_direct_absorption_percent": 0.0}, "structure": {"cell": {"a": 6.217, "b": 10.75, "c": 6.172, "beta": 109.23}, "sites": [["In", "2a", 0, 0, 0], ["Cr", "2a", 0, 0.6671, 0], ["Cl", "4c", 0.2234, 0.8236, 0.2393], ["Cl", "4c", 0.2325, 0.663, 0.7657], ["Cl", "4c", 0.2379, 0.5148, 0.2372]], "relaxed_in": "r²SCAN+U+rVV10 (U = 1 eV on Cr)", "starting_structure": "a calculated one from the Open Quantum Materials Database"}, "ground_state": {"method": "r²SCAN+U+rVV10", "program": "dft", "energy_above_hull_meV_per_atom": 7, "magnetic_order": "antiferromagnetic"}, "notes_on_the_results": {"notes": ["Every transition is moved up by 1.23 eV, which makes the least direct gap 4.26 eV, as in HSE06. The band gap in HSE06 is 4.20 eV, and without phonons nothing is absorbed between the two.", "The transition across r²SCAN+U+rVV10's least direct gap is forbidden or nearly so: its Kane energy 2|p|²/m is under 0.01 eV. The first transition at that point whose mean Kane energy is 1 eV or more lies 1.76 eV higher.", "The polarisations' onsets lie close together: their spread, from where one reaches 1 per μm to where all do, is 0.03 eV.", "Up to 11 eV, the mean ε₂, smoothed by 0.1 eV, has peaks of 4.6 at 6.4 eV, 2.7 at 7.5 eV and 3.8 at 9.8 eV."]}, "run_times": {"this_property": ["HSE06 single point with band energies (16 atoms, 18 k-points, bands at 8 k-points, spin-polarised): 67 s on 16 vCPUs (AMD EPYC).", "r²SCAN+U+rVV10 single point with independent-particle optics (16 atoms, 108 k-points, 151 bands, k·p interpolation between the k-points, spin-polarised): 1.8 min on 16 vCPUs (AMD EPYC).", "r²SCAN+U+rVV10 single point with independent-particle optics (16 atoms, 108 k-points, 1 k-point for the optics, 42 empty bands, spin-polarised): 1.7 min on 16 vCPUs (AMD EPYC).", "Together these used 73 vCPU-minutes."]}}